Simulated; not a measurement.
{"formula": "YSc3O6", "space_group": "P2_1/m", "property": "point defect", "of": {"defect": "Mg on Y's site"}, "method": {"name": "HSE06 supercell at one k-point, with the atoms held where r²SCAN left them after a search in PBEsol, and corrected for its size", "program": "VASP 6.6.1, with our DFT code for the band gap and the permittivities, and pydefect 0.10.1 for the correction", "known_error": "Only two deep acceptors' levels were checked, which were 0.06 and 0.13 eV deeper than measured; it binds localised holes less deeply than our study in r²SCAN, by up to 2 eV in the widest gaps."}, "notes": ["Charges from +1 to −1 were calculated, in a supercell of 80 atoms whose images lie 10.2 Å apart. There, at one mean-value k-point, away from Γ, VASP relaxed seven defect structures with PBEsol, and then, with r²SCAN, the best at each charge that the defect held. A relaxation stops, often at its first step in the second functional, once it is predicted to gain under 4 meV more in the first or 8 meV in the second, and that gain is counted. One that runs out of steps may have up to 50 meV left. The size correction (after Kumagai and Oba) uses a static permittivity of 18 to 22 by axis.", "This Mg has no valence electron left to give once the defect's charge is −1, so at +1 the further holes are on the host's atoms, some of which may have formed a new bond. Only the nearest neighbours are listed, so longer bonds may be left out.", "The remaining notes are on the crystal's structure and ground state.", "The gap in r²SCAN is typically 20 to 30% too narrow, by our tests."], "caution": "Some of these results are doubtful; see the notes after them.", "values": {"host_band_gap_eV": 4.27, "stable_charges": [1, -1], "transition_levels": [{"charges": "+1/-1", "above_valence_band_eV": 0.72, "below_conduction_band_eV": 3.55}]}, "structure": {"cell": {"a": 8.65, "b": 3.183, "c": 8.791, "beta": 108.04}, "sites": [["Y", "2e", 0.0567, 0.25, 0.1948], ["Sc", "2e", 0.1676, 0.25, 0.5907], ["Sc", "2e", 0.4519, 0.25, 0.3308], ["Sc", "2e", 0.677, 0.25, 0.0091], ["O", "2e", 0.1179, 0.25, 0.9559], ["O", "2e", 0.3975, 0.25, 0.5584], ["O", "2e", 0.465, 0.25, 0.102], ["O", "2e", 0.7219, 0.25, 0.7703], ["O", "2e", 0.7949, 0.25, 0.2573], ["O", "2e", 0.9243, 0.25, 0.5924]], "relaxed_in": "r²SCAN", "starting_structure": "a calculated one from the Alexandria database"}, "ground_state": {"method": "r²SCAN", "program": "our DFT code", "energy_above_hull_meV_per_atom": 42, "magnetic_order": "none"}, "notes_on_the_results": {"notes": ["VASP then ran HSE06 on three of the defect's structures and on the perfect cell, with the atoms held. Those are the states that were stable in r²SCAN or might become so, and the hybrid hasn't tested any other charge. The valence-band top is the perfect cell's highest level, moved by r²SCAN's step from its k-point to the true top, and the gap of 4.3 eV is HSE06's by our DFT code.", "As the Fermi level rises through the gap, the defect's charge goes from +1 to −1. (+1/−1) lies 0.72 eV above the valence-band top and 3.55 eV below the conduction-band bottom. It takes more than one electron at once (negative U), and there the charge 0 lies 0.20 eV higher.", "Counting from the valence-band top, the study from r²SCAN's energies, in the same gap, has (+1/0) unsettled at 0.43 eV; (0/−1) at 0.75 eV. That study's energy at a charge of 0 isn't plain r²SCAN's, whose self-interaction tends to spread a carrier. The trapped hole's energy is taken from its orbital, as calculated in the same structure without that carrier.", "At a charge of −1, it has 5 O at 2.01 to 2.37 Å, where Y had 8 O at 2.31 to 2.49 Å (of which 3 O are now 2.74 to 2.93 Å away), and lies 0.4 Å off the site. At a charge of +1, it has 7 O at 2.00 to 2.43 Å, where Y had 8 O at 2.31 to 2.49 Å (of which 1 O is now 2.93 Å away), and lies 0.4 Å off the site, and one O atom has moved 0.9 Å towards the defect's site.", "At a charge of +1, HSE06 leaves a force of 1.0 eV/Å, net of any in the perfect cell, on an atom, so that state might gain up to some tenths of an eV by relaxing. With self-interaction taken out, the study in r²SCAN traps a hole 0.75 eV from the valence-band top, at a charge of 0. Methods can differ by half an eV or more on such a carrier, even on one structure.", "HSE06 often makes so wide a gap too narrow, by a few tenths of an eV or, in the widest, by over 2 eV, so levels may lie further from one edge or both than is given, and one just inside the true gap may be missed."]}, "run_times": {"this_property": ["Our DFT code, r²SCAN single point (20 atoms, 48 k-points): 11 s on 4 vCPUs (Intel Xeon 6975P-C).", "Our DFT code, HSE06 single point (20 atoms, 30 k-points): 38 s on 16 vCPUs (Intel Xeon).", "Our DFT code, r²SCAN single point with band energies (20 atoms, 84 k-points, bands at 4 k-points): 5 s on 16 vCPUs (AMD EPYC).", "Our DFT code, r²SCAN DFPT Γ-point phonons, permittivity and Born charges with their ground state (20 atoms, 48 k-points, further k-points of its own for the field's response): 5 s on one H100 GPU.", "pydefect, finite-size charge corrections, 17 runs: 2 to 4 s each on 4 vCPUs, summing to 50 s.", "Its runs, timed or not, include those on the perfect crystal, and the semilocal search for the defect's structures."]}}